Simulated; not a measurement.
{"formula": "Ag2SO4", "space_group": "I-42m", "property": "Seebeck coefficient against doping and temperature", "of": {"carriers": "holes"}, "method": {"name": "Boltzmann equation at a constant relaxation time, on r²SCAN's bands with spin–orbit coupling", "program": "The DFT code and BoltzTraP2 26.3.1", "known_error": "In our only tests with gaps over 1 eV in r²SCAN, on three oxides and TiCoSb, whose gaps reach 2.2 eV, it fell short of all 14 measured coefficients, typically by a third."}, "notes": ["BoltzTraP2 interpolated the bands from 102 k-points that symmetry leaves distinct, and misses further points near the edges by about 1 meV.", "Each mass is that of one parabolic band with as many holes and the same conductivity or Seebeck coefficient.", "The values without an axis are for grains of all orientations side by side.", "While one sign of carrier conducts, the coefficient depends on how the relaxation time changes with energy, and not on its length. The second set of values has scattering in proportion to the density of states, which in doped crystals missed measurements by more, nearly always falling short, and sometimes had the wrong sign.", "The highest power factor is sought among the dopings of 10¹⁷ to 10²¹ per cm³ that give the coefficient the carriers' own sign, and leave the Fermi level within 0.5 eV of the gap.", "Doping only moves the Fermi level in the static crystal's bands, which is crude at 10²¹ per cm³. Phonon drag and polarons are left out, and whether the crystal can be so doped or so heated isn't calculated.", "The remaining notes are on the crystal's structure and ground state.", "r²SCAN puts Cu's and Ag's filled d levels too high, so such a compound's gap is typically 0.8 to 1.5 eV too narrow, and can close."], "caution": "The crystal's structure or ground state is in some doubt; see the notes after the results.", "structure": {"cell": {"a": 5.953, "c": 5.959}, "sites": [["Ag", "4d", 0, 0.5, 0.25], ["S", "2a", 0, 0, 0], ["O", "8i", 0.1459, 0.1459, 0.141]], "relaxed_in": "r²SCAN", "starting_structure": "a calculated one from the Alexandria database"}, "values": {"net_doping_per_cm3": [1e+18, 1e+19, 1e+20, 1e+21], "seebeck_coefficient_microvolt_per_K": {"300 K": [515, 319, 140, 38], "600 K": [607, 409, 219, 75], "900 K": [662, 466, 272, 110]}, "seebeck_coefficient_with_scattering_by_density_of_states_microvolt_per_K": {"300 K": [462, 268, 100, 12], "600 K": [552, 354, 166, 25], "900 K": [595, 404, 211, 44]}, "seebeck_coefficient_by_axis_microvolt_per_K": {"a": {"300 K": [515, 319, 140, 38], "600 K": [608, 410, 219, 76], "900 K": [662, 466, 272, 109]}, "c": {"300 K": [513, 317, 138, 35], "600 K": [604, 406, 215, 72], "900 K": [658, 462, 269, 110]}}, "conductivity_over_relaxation_time_1e18_per_ohm_m_s": {"300 K": [0.025, 0.25, 2.4, 20], "600 K": [0.023, 0.23, 2.3, 19], "900 K": [0.021, 0.21, 2.1, 17]}, "conductivity_over_relaxation_time_by_axis_1e18_per_ohm_m_s": {"a": {"300 K": [0.032, 0.32, 3.1, 25], "600 K": [0.03, 0.3, 2.9, 24], "900 K": [0.027, 0.27, 2.6, 22]}, "c": {"300 K": [0.012, 0.12, 1.2, 8.8], "600 K": [0.011, 0.11, 1.1, 8.4], "900 K": [0.0099, 0.098, 0.96, 7.6]}}, "undoped_seebeck_coefficient_microvolt_per_K": {"900 K": -342}, "undoped_seebeck_coefficient_with_scattering_by_density_of_states_microvolt_per_K": {"900 K": -670}, "undoped_seebeck_coefficient_by_axis_microvolt_per_K": {"a": {"900 K": -288}, "c": {"900 K": -522}}, "undoped_conductivity_over_relaxation_time_1e18_per_ohm_m_s": {"900 K": 0.0014}, "undoped_conductivity_over_relaxation_time_by_axis_1e18_per_ohm_m_s": {"a": {"900 K": 0.0017}, "c": {"900 K": 0.00099}}, "undoped_carriers_of_each_sign_per_cm3": {"900 K": 1.9e+16}, "fermi_level_below_the_valence_band_top_eV": {"300 K": [-0.09, -0.03, 0.05, 0.27], "600 K": [-0.24, -0.12, 0.02, 0.25], "900 K": [-0.41, -0.23, -0.04, 0.23]}, "conductivity_mass_in_electron_masses": {"300 K": [1.1, 1.1, 1.2, 1.4], "600 K": [1.2, 1.2, 1.2, 1.5], "900 K": [1.3, 1.3, 1.4, 1.6]}, "seebeck_mass_in_electron_masses": {"300 K": [1.2, 1.2, 1.2, 1.3], "600 K": [1.2, 1.2, 1.2, 1.3], "900 K": [1.2, 1.2, 1.3, 1.3]}, "highest_power_factor_over_relaxation_time_1e10_W_per_m_K2_s": {"300 K": 4.8, "600 K": 13, "900 K": 22}, "doping_at_that_power_factor_per_cm3": {"300 K": 1e+20, "600 K": 3e+20, "900 K": 5e+20}, "seebeck_coefficient_at_that_power_factor_microvolt_per_K": {"300 K": 137, "600 K": 141, "900 K": 148}, "gap_of_these_bands_eV": 1.32}, "ground_state": {"method": "r²SCAN", "program": "dft", "energy_above_hull_meV_per_atom": 26, "magnetic_order": "none"}, "notes_on_the_results": {"notes": ["The bands have a gap of 1.32 eV, against a gap of 1.34 eV without spin–orbit coupling.", "Within 0.3 eV of their top, the valence bands have maxima at the zone-boundary point k = (0, 0, 1) (one valley). Here k is in the reciprocal axes of the conventional cell. Valleys with a barrier of under 15 meV between them count as one.", "The undoped values hang on the gap, and the coefficient above all on the assumption that electrons and holes have the same relaxation time. At 900 K they hold only for a perfect crystal, since a real one's defects can outnumber so few carriers. At 300 and 600 K the gap is too wide for the sums to give them.", "The remaining notes are on the crystal's structure and ground state.", "The crystal lies 26 meV per atom above another structure of this formula, one from the Materials Project in space group Fddd."]}, "run_times": {"this_property": ["r²SCAN+SOC single point with band energies, 2 runs (7 atoms, 5×5×5 k-mesh): 8 s (bands at 80 k-points) and 15 s (bands at 40 k-points) on 16 vCPUs.", "r²SCAN+SOC single point with band energies (7 atoms, 5×5×5 k-mesh, bands at 22 k-points): 19 s on 4 vCPUs (Intel Xeon).", "BoltzTraP2, band interpolation and Boltzmann transport (7 atoms, 6 bands, 102 irreducible k-points): 7 s on 4 vCPUs (AMD EPYC).", "BoltzTraP2, band interpolation and search for valleys (7 atoms, 6 bands, 102 irreducible k-points): 3 s on 4 vCPUs (AMD EPYC).", "Together these used 8.1 vCPU-minutes."]}}